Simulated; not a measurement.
{"formula": "In3UI2Cl6", "space_group": "C2/m", "property": "refractive index and optical absorption", "method": {"name": "r²SCAN+U by independent particles, moved to HSE06's gap, without excitons, local fields, phonons or spin–orbit coupling", "program": "dft", "known_error": "In our test on PbTe, whose gap spin–orbit coupling nearly closes, this method falsely made it a solar cell of 28% efficiency."}, "notes": ["Spin–orbit coupling, which is left out, splits a partly filled f shell, and may change the gap and this spectrum markedly.", "The onsets share the error of HSE06's gap. We have no test on such magnets, and in our tests on four magnetic dioxides of actinides HSE06 missed the measured gap by 0.3 eV on average.", "The remaining notes are on the crystal's structure and ground state.", "The ground state's moments on uranium are the spins alone, without the orbital moments that spin–orbit coupling brings. The real moments on uranium, and their order, may be quite different, or they may vanish.", "The ground state's two gaps alone don't show whether spin–orbit coupling has inverted the bands.", "In our tests on UO₂, CeO₂ and CeF₃, the gap in r²SCAN+U was about 1 to 3 eV too narrow (against the measured gaps in Chen and Kaltsoyannis, J. Phys. Chem. C 126, 11426, 2022; Lukens et al., Chemical Science, 2023; and Itoh et al., Journal of Luminescence, 2009).", "With spin–orbit coupling a gap in r²SCAN+U is usually too narrow, unless the bands are inverted, so it needn't be nearer the real one than the gap without.", "r²SCAN+U can choose the wrong magnetic order, or give one to a crystal that really has none."], "caution": "Some of these results are doubtful; see the notes after them.", "structure": {"cell": {"a": 16.452, "b": 7.964, "c": 6.308, "beta": 97.17}, "sites": [["In", "2a", 0, 0, 0], ["In", "4f", 0.25, 0.25, 0.5], ["U", "2d", 0, 0.5, 0.5], ["I", "4i", 0.1501, 0, 0.8358], ["Cl", "4i", 0.3505, 0, 0.2648], ["Cl", "8j", 0.0634, 0.2464, 0.2616]], "relaxed_in": "r²SCAN+U (U = 1 eV on uranium)", "starting_structure": "a calculated one from the Alexandria database"}, "values": {"refractive_index_at_long_wavelengths": 2.36, "electronic_permittivity": 5.59, "refractive_index_at_589_nm": 2.59, "refractive_index_at_589_nm_by_polarisation": {"at 42° from c": 2.03, "along b": 2.51, "at 35° from a": 3.13}, "birefringence_at_long_wavelengths": 0.481, "birefringence_at_589_nm": 1.099, "abbe_number": null, "onset_of_direct_absorption_at_1_per_μm_eV": 0.63, "onset_above_band_gap_eV": 0.04, "onset_of_direct_absorption_at_10_per_μm_eV": 2.24, "direct_absorption_at_589_nm_per_μm": 1.3, "efficiency_of_an_ideal_solar_cell_0.5_μm_thick_by_direct_absorption_percent": 12.5}, "ground_state": {"method": "r²SCAN+U", "program": "dft", "energy_above_hull_meV_per_atom": 102, "magnetic_order": "antiferromagnetic"}, "notes_on_the_results": {"notes": ["Spin–orbit coupling takes much of r²SCAN+U's gap, so this spectrum, which lacks it, may be far from the real one.", "Every transition is moved up by 0.37 eV, which makes the least direct gap 0.63 eV, as in HSE06. The band gap in HSE06 is 0.60 eV, and without phonons nothing is absorbed between the two.", "The transition across r²SCAN+U's least direct gap is weak: its Kane energy 2|p|²/m is 0.03 eV, as a mean over polarisations. That is summed over the 2 transitions within about 0.03 eV of the lowest. The first transition at that point whose mean Kane energy is 1 eV or more lies 1.63 eV higher.", "The polarisations' onsets lie close together: their spread, from where one reaches 1 per μm to where all do, is 0.05 eV.", "Up to 8 eV, the mean ε₂, smoothed by 0.1 eV, has peaks of 2.4 at 0.8 eV, 3.5 at 2.5 eV, 1.3 at 3.5 eV and 5.2 at 5.9 eV.", "Light of 589 nm lies above the direct gap, so the index there is the real part of a complex one, which we haven't tested and which can change fast with the wavelength. The mean index doesn't rise from 656 nm to 486, where it is 2.33 and 2.19, so it has no Abbe number.", "Sunlight (AM1.5G) offers 62.4 mA/cm² above the band gap of 0.60 eV, of which a film 500 nm thick on a mirror, with no reflection at its front, absorbs 42.8. With only the radiative loss of a perfect absorber with that gap, a film's efficiency would be 12.5%. That is as uncertain as the absorption near the edge.", "The shift exceeds the gap that it corrects, so the strength of the absorption near the edge is uncertain. Where that absorption is strong, the index is uncertain too, even at long wavelengths. In a magnet one shift for all transitions is crude, and those within an ion's own shell, which colour many such crystals, are missing. With uranium, spin–orbit coupling could lower the edge by anything from almost nothing to about 1.2 eV, and no value from this spectrum is corrected for that. If p, d or f levels of uranium and I form a band edge, spin–orbit coupling mixes them, which can brighten a weak or forbidden transition, though not one that parity forbids. r²SCAN+U misplaces the f levels of uranium, so the transitions from or to them are unreliable.", "The remaining notes are on the crystal's structure and ground state.", "The crystal's relaxation moved far from the starting structure."]}, "run_times": {"this_property": ["HSE06 single point with band energies, 5 runs (24 atoms, 12 k-points, spin-polarised): from 25 min (bands at 9 k-points) to 40 min (bands at 14 k-points) on 32 vCPUs (Intel Xeon), summing to 2.4 h.", "PBEsol+U single point, 2 runs (24 atoms, 4 k-points, spin-polarised): 36 s to 5.0 min each on 4 vCPUs (Intel Xeon).", "PBEsol+U search for the lowest filling of the orbitals (24 atoms, 4 k-points, spin-polarised, light settings): 3.2 min on 4 vCPUs (Intel Xeon).", "r²SCAN+U single point with independent-particle optics, 2 runs (24 atoms, 48 k-points, spin-polarised): 3.6 min (1 k-point for the optics, 56 empty bands) and 2.3 h (164 empty bands, k·p interpolation between the k-points) on 16 vCPUs (Intel Xeon).", "Together these used 117 vCPU-hours."]}}